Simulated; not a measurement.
{"formula": "CsK3Cu2As2", "space_group": "Pm", "property": "band gap", "method": {"name": "HSE06, without phonons or spin–orbit coupling, but for the values that name the coupling", "program": "dft", "known_error": "In our tests on 80 compounds of Cu or Ag, HSE06 missed the measured gap by 0.35 eV on average, and was usually too narrow."}, "caution": "The crystal's structure or ground state is in some doubt; see the notes after the results.", "structure": {"cell": {"a": 6.006, "b": 5.873, "c": 6.871, "beta": 107.89}, "sites": [["Cs", "1a", 0, 0, 0], ["K", "1a", 0.3549, 0, 0.6817], ["K", "1b", 0.1078, 0.5, 0.3442], ["K", "1b", 0.7635, 0.5, 0.6689], ["Cu", "2c", 0.5636, 0.2581, 0.1833], ["As", "1a", 0.7622, 0, 0.4319], ["As", "1b", 0.3547, 0.5, 0.9257]], "relaxed_in": "r²SCAN+rVV10", "starting_structure": "a calculated one from the Open Quantum Materials Database"}, "values": {"band_gap_eV": 1.57, "gap_type": "direct", "valence_top_at": "Γ", "conduction_bottom_at": "Γ", "least_direct_gap_eV": 1.57, "band_gap_with_spin_orbit_eV": 1.57}, "ground_state": {"method": "r²SCAN+rVV10", "program": "dft", "energy_above_hull_meV_per_atom": 16, "band_gap_eV": 1.07, "magnetic_order": "none"}, "notes_on_the_results": {"notes": ["Spin–orbit coupling doesn't change the gap in r²SCAN on this structure, and so is taken not to change HSE06's.", "The remaining notes are on the crystal's structure and ground state.", "The crystal's relaxation moved far from the starting structure."]}, "run_times": {"this_property": ["HSE06 single point with band energies (8 atoms, 80 k-points, bands at 3 k-points): 26 s on 16 vCPUs (AMD EPYC).", "r²SCAN single point, 2 runs (8 atoms): 8 s (40 k-points) and 15 s (160 k-points) on 4 vCPUs (AMD EPYC).", "r²SCAN single point with band energies, 2 runs (8 atoms, 40 k-points): 8 s (bands at 5 k-points) and 23 s (bands at 113 k-points) on 4 vCPUs (AMD EPYC).", "r²SCAN+SOC single point with band energies (8 atoms, 40 k-points, with a search for the band edges over many further k-points): 50 s on 16 vCPUs (Intel Xeon).", "Together these used 24 vCPU-minutes.", "Of these, the runs added for a study of the band edges with spin–orbit coupling (methods run: r²SCAN, r²SCAN+SOC) used 17 vCPU-minutes.", "A calculation may also rest on runs that weren't added for it."]}}